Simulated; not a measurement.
{"formula": "K3Zn2FeF9", "space_group": "C2/m", "property": "magnetic ordering temperature, exchange couplings and magnons", "method": {"name": "r²SCAN+U (U = 2.5 eV on Fe) fit to collinear orders' energies, with a classical Monte Carlo", "program": "The DFT code and UppASD 6.0.2", "known_error": "On oxides and fluorides with a U it was mostly too low, and came within a quarter of the measured ordering temperature for 7 of 9 in our first test but only 1 of 11 in a second, where it gave 0.1 to 2 times the measured one, and it was far too high for a ferromagnetic iodide."}, "notes": ["These values belong to the calculated collinear order, which may well not be the real one, and another order would have others.", "The couplings are from the energies of collinear orders, with the relaxed crystal held. 17 runs were made, in cells of up to 60 atoms. The k-meshes have 12 to 24 points.", "The model leaves out anisotropy, which can hold a collinear order against a small gain.", "The Curie–Weiss temperature is much rougher than an ordering temperature, and can have the wrong sign where couplings compete.", "A coupling's neighbours are the number of such pairs that an atom of its first site has, on average.", "With the same couplings, quantum spins S would have mean-field and Curie–Weiss temperatures (S + 1)/S times as large as these classical ones.", "With a U the couplings and magnons may still be too strong. Classical spins order too low, which can hide that in the temperature.", "The remaining notes are on the crystal's structure and ground state.", "In our tests on five chlorides and bromides, the gap in r²SCAN with a U was up to 1.5 eV too narrow. We have tested no fluoride, whose gap may be several eV too narrow.", "r²SCAN+U can choose the wrong magnetic order, or give one to a crystal that really has none.", "With a U, an order of the d orbitals can distort a crystal far more than it really does."], "caution": "Some of these results are doubtful; see the notes after them.", "structure": {"cell": {"a": 10.011, "b": 5.71, "c": 7.083, "beta": 90.01}, "sites": [["K", "2a", 0, 0, 0], ["K", "4i", 0.334, 0, 0.3325], ["Zn", "4i", 0.3335, 0, 0.836], ["Fe", "2c", 0, 0, 0.5], ["F", "2b", 0, 0.5, 0], ["F", "4e", 0.25, 0.25, 0], ["F", "4i", 0.1716, 0, 0.6682], ["F", "8j", 0.0831, 0.249, 0.3281]], "relaxed_in": "r²SCAN+U (U = 2.5 eV on Fe)", "starting_structure": "a calculated one from the Alexandria database"}, "values": {"neel_temperature_K": null, "mean_field_temperature_K": null, "curie_weiss_temperature_K": -7.7, "model_keeps_the_order": false, "magnon_bandwidth_meV": null, "mean_spins_with_what_they_induce_μB": {"Fe": 4.0}, "chief_couplings": [{"pair": "Fe–Fe", "distance_Å": 5.71, "neighbours": 2, "spins": "opposed", "J_meV": -0.34}, {"pair": "Fe–Fe", "distance_Å": 5.76, "neighbours": 4, "spins": "half opposed", "J_meV": -0.32}, {"pair": "Fe–Fe", "distance_Å": 7.08, "neighbours": 2, "spins": "opposed", "J_meV": -0.01}]}, "ground_state": {"method": "r²SCAN+U", "program": "dft", "energy_above_hull_meV_per_atom": 2, "magnetic_order": "antiferromagnetic"}, "notes_on_the_results": {"notes": ["They are fitted to E = −Σ J e·e over pairs of unit vectors, so a positive J favours parallel spins. There are 7 couplings, out to 9.1 Å, which take in those of longer bonds. Of the couplings, 3 are too small to tell from none, and taken as none. The fit has no separate term for 3 bonds within that reach, the shortest at 9.13 Å, so their couplings are either missing or taken in by others. The fit misses the energies by 0.01 meV per spin, where those energies span 1.4 meV per spin.", "All of one atom's couplings add up to: Fe +0.70 meV. In such a sum each counts as positive where it favours this order. In the model, parallel spins lie 1.4 meV per spin above this order, with the structure held.", "Cooled in UppASD, the model ends in a spiral or canted state, 0.15 meV per spin below this order. That gain is 30.3% of the cooled state's energy. In that state the Fe–Fe pairs at 5.76 Å that are parallel in this order have a mean cosine of −0.50, and the Fe–Fe pairs at 5.76 Å that are opposed in this order have a mean cosine of −0.43.", "In a classical Monte Carlo (UppASD) the cooled state orders at 1.5 K, against 3.9 K in mean field. Since that state isn't the collinear order that was calculated, neither of its temperatures is given as a value. In one direction its order has next to no stiffness, since its layers or chains are hardly coupled or since couplings cancel, and a lone layer or chain of such spins never quite orders. So the Monte Carlo's figure is only an estimate: the temperature at which the order spreads across the finite sample that was simulated, or across one of its layers. Whether and where the real crystal orders would depend on its anisotropy and on quantum fluctuations, which are left out.", "The remaining notes are on the crystal's structure and ground state.", "The crystal's structure is within 0.1 Å of space group P-3m1.", "The crystal's relaxation began in space group P-3m1 with 15 atoms in the primitive cell, and didn't keep that symmetry."]}, "run_times": {"this_property": ["r²SCAN+U single point, 17 runs (spin-polarised): from 23 s to 2.0 min (both of those: 60 atoms, 12 k-points) on 16 vCPUs (Intel Xeon), summing to 12 min.", "UppASD, classical Heisenberg Monte Carlo temperature scan with the model's ground state (2 spins and 8 couplings per cell, supercells of some thousands of spins): 92 s on 16 vCPUs (AMD EPYC).", "Together these used 3.7 vCPU-hours."]}}